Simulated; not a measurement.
{"formula": "HfCu2", "space_group": "I4/mmm", "property": "electric field gradients and quadrupole couplings", "method": {"name": "r²SCAN", "program": "dft", "known_error": "In our tests on 74 crystals, 83 quadrupole couplings of various elements lay typically 10% from the measured ones, and within 25% four times in five, though small ones can be far off."}, "notes": ["The gradients are for atoms at rest. Vzz is the tensor's principal value of largest size. A coupling is the size of eQVzz/h, for the isotope's tabulated quadrupole moment Q (Stone, IAEA, INDC(NDS)-0833, 2021).", "Spin–orbit coupling is left out, which can move the gradients at and beside Hf. In our tests it moved some heavy elements' by next to nothing, and Bi's in Bi₂Se₃ by over half."], "caution": "Some of these results are doubtful; see the notes after them.", "values": {"sites": {"Hf": {"Vzz_1e21_V_per_m2": 10.7, "asymmetry": 0.0, "isotope": "177Hf", "quadrupole_coupling_size_MHz": 874, "highest_NQR_line_MHz": 187}, "Cu": {"Vzz_1e21_V_per_m2": 2.93, "asymmetry": 0.0, "Vzz_axis": "along c (towards a neighbouring Hf)", "isotope": "63Cu", "quadrupole_coupling_size_MHz": 15.6, "highest_NQR_line_MHz": 7.78}}}, "structure": {"cell": {"a": 3.259, "c": 8.379}, "sites": [["Hf", "2a", 0, 0, 0], ["Cu", "4e", 0, 0, 0.3214]], "relaxed_in": "r²SCAN", "starting_structure": "a calculated one from the Alexandria database"}, "ground_state": {"method": "r²SCAN", "program": "dft", "energy_above_hull_meV_per_atom": 60, "magnetic_order": "none"}, "notes_on_the_results": {"notes": ["By Löwdin's projections, Cu's d orbitals hold 9.66 electrons, and dxy + dx²−y² − (dxz + dyz)/2 − dz² is +0.05, with z along the axis of Vzz. These counts move charge from anions to cations, so they compare only between sites with like neighbours, and to about 0.03 electron. A positive imbalance makes Vzz more positive, but uneven p orbitals, which aren't counted, often outweigh it.", "At Hf, a coarser mesh of k-points may change the gradient by up to a quarter, or by 0.04 × 10²¹ V/m² where it is small.", "The remaining notes are on the crystal's structure and ground state.", "Another structure of this formula, one from Alexandria in space group P6/mmm, lies 18 meV per atom below the crystal."]}, "run_times": {"this_property": ["r²SCAN single point with electric field gradients (3 atoms, 23,328 k-points): 35 s on 16 vCPUs (Intel Xeon).", "r²SCAN single point with electric field gradients (3 atoms, 9,000 k-points): 45 s on 4 vCPUs (Intel Xeon).", "r²SCAN single point (3 atoms, 4,800 k-points): 21 s on 4 vCPUs (Intel Xeon).", "Together these used 14 vCPU-minutes."]}}